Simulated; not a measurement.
{"formula": "BaNiGa", "space_group": "P2_13", "property": "optical response and colour of a metal", "method": {"name": "r²SCAN", "program": "dft", "known_error": "In our tests on 21 metals, its reflectance near 633 nm missed the measured one by 4 percentage points in the median, but by 19 to 28 in copper, TiN and AuAl₂, and in an earlier test by 38 in VN."}, "notes": ["The spectrum is that of independent particles, without local fields or spin–orbit coupling. The free electrons' damping isn't calculated, but taken as 0.1 eV. The transitions between bands are smeared by 0.1 eV, and their lifetimes, which would smooth peaks and dips, are left out.", "A reflectance is a flat surface's at normal incidence, and the colour is that of its mirror reflection in daylight. They and ε are means over polarisations. The film is free-standing and has that mean ε, and the sunlight is AM1.5G. The sphere is far smaller than the wavelength, and a value for a range is a mean over photon energy. The dip is the lowest clear local minimum from 390 to 750 nm, and its place is only rough.", "The lowest plasmon is taken as the first energy at which ε₁ rises through zero with an ε₂ under 2, or under 5 if that zero is sharp. The strongest peak of energy loss can lie far higher. Over 8 eV ε₁ often grazes zero, so the plasmon can be many eV wide, and another zero could have counted. Its energy hasn't been tested against measurement."], "structure": {"cell": {"a": 6.657}, "sites": [["Ba", "4a", 0.3425, 0.3425, 0.3425], ["Ni", "4a", 0.0922, 0.0922, 0.0922], ["Ga", "4a", 0.6485, 0.6485, 0.6485]], "relaxed_in": "r²SCAN", "starting_structure": "a calculated one, made by putting other elements into a structure from the Materials Project or the Crystallography Open Database and relaxing it with the learned potential PET-OMat"}, "values": {"unscreened_plasma_energy_of_free_electrons_eV": 2.84, "lowest_plasmon_eV": 10.65, "interband_onset_eV": null, "reflectance_percent": {"450 nm": 46, "550 nm": 52, "633 nm": 54, "650 nm": 54}, "permittivity_at_633_nm": {"ε1": -0.41, "ε2": 20}, "dip_in_reflectance": {"wavelength_nm": 420, "reflectance_percent": 38}, "interband_ε2": {"0.5 eV": 32, "0.75 eV": 17, "1 eV": 12, "1.25 eV": 18, "1.5 eV": 22, "2 eV": 19, "3 eV": 9.2, "5 eV": 4.4}, "plasmonic_quality_−ε1/ε2_at_633_nm": 0.02, "colour_CIELAB": {"L*": 78, "a*": -3, "b*": 6, "C*": 7}, "sunlight_absorbed_by_an_opaque_piece_percent": 48, "daylight_through_a_10_nm_film_percent": 27, "absorption_of_a_small_sphere_in_water_um2_per_um3": {"400 to 700 nm": 21, "700 to 1350 nm": 5.5}, "mean_interband_ε2_from_800_to_2500_nm": 19}, "ground_state": {"method": "r²SCAN", "program": "dft", "energy_above_hull_meV_per_atom": 28, "magnetic_order": "none"}, "notes_on_the_results": {"notes": ["The mean ε₁ first rises through zero at 0.88 eV, but with an ε₂ of 14 that is too damped to count as a plasmon. The lowest zero that is sharp, or has little loss, is the plasmon at 10.65 eV.", "Up to 8 eV, the mean ε₂ of the transitions between bands has a local peak of 22 at 1.5 eV. It is already over 1 at 0.3 eV, the lowest energy that is looked at, so no onset is given. A clear window, in which it stays under 1 just above the plasmon, is looked for only where the plasmon lies under 5 eV.", "Between 0.5 and 5 eV, a small sphere of it in water absorbs with its most prominent peak at 2.83 eV, where its cross-section for each volume is 35 μm² per μm³ and ε is −1.3 + 8.0i. By 5 eV that cross-section has risen further, to 92. The sphere's plasmon needs ε₁ near −3.5 and a small ε₂.", "The remaining notes are on the crystal's structure and ground state.", "Another structure of this formula, one built by analogy with a form of LaNiGa, in space group P2_1/c, lies 27 meV per atom below the crystal."]}, "run_times": {"this_property": ["r²SCAN single point with independent-particle optics (12 atoms, 250 k-points, 206 bands, k·p interpolation between the k-points): 2.3 min on 4 vCPUs (AMD EPYC)."]}}